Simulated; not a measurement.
{"formula": "Cs2ZrF6", "space_group": "P-3m1", "property": "large polarons", "method": {"name": "r²SCAN, by Fröhlich's model and Feynman's solution of it, from the band masses, the Born charges and the vibrations at Γ", "program": "dft", "known_error": "In our tests on six simple semiconductors and halides, the electrons' coupling lay within 20% of the value that follows from measurements in five (listed by Devreese, arXiv:cond-mat/0004497) and was half of it in CuCl (whose measured phonon we took from memory), and holes, edges of d or f bands and compounds of Pb, Bi or Po weren't tested."}, "notes": ["Masses are in electron masses, at the polar phonons' energy from each band edge, and α is the Fröhlich coupling. The model leaves out short-range forces, which can trap a carrier whatever its α.", "Here k is in the reciprocal vectors of the cell that is given.", "The remaining notes are on the crystal's structure and ground state.", "The gap of a halide in r²SCAN is typically 25 to 35% too narrow, by our tests."], "caution": "Some of these results are doubtful; see the notes after them.", "structure": {"cell": {"a": 6.4, "c": 4.977}, "sites": [["Cs", "2d", "1/3", "2/3", 0.3023], ["Zr", "1a", 0, 0, 0], ["F", "6i", 0.1521, 0.8479, 0.7771]], "relaxed_in": "r²SCAN", "starting_structure": "a measured one from the Crystallography Open Database"}, "values": {"electron_frohlich_coupling": 16.3, "electron_polaron_binding_meV": null, "electron_polaron_mass_m_e": null, "hole_frohlich_coupling": 30.5, "hole_polaron_binding_meV": null, "hole_polaron_mass_m_e": null, "mean_longitudinal_polar_phonon_meV": 31}, "ground_state": {"method": "r²SCAN", "program": "dft", "energy_above_hull_meV_per_atom": 0, "magnetic_order": "none"}, "notes_on_the_results": {"notes": ["ε∞ is 2.25 and ε₀ is 7.51, and 1/ε∞ − 1/ε₀, as a mean over directions, is 0.310. The longitudinal polar modes that screen most lie between 13 and 70 meV. One mean stands for them only roughly.", "Electrons, at Γ: the conductivity mass is 5.4, and α uses ⟨√m⟩² = 5.6, over 3 bands. Summed over the polar modes, α is 16.33, and with a mean phonon of 31 meV the length √(ħ/2mω) is 4.7 Å. The polaron is bound by 963 meV, and its mass is 8500. The bands' mixing, which is left out, would make the polaron heavier. By direction and band, the masses run from about 2.8 to 9.7 or more, so one mass stands for them only roughly. The polaron's binding and mass count as no value, since so strongly coupled a carrier may well trap itself and hop, which a large polaron's model doesn't describe.", "Holes, at a point near k = (0, 0, 0.24): the conductivity mass is 20, and α uses ⟨√m⟩² = 19, over 2 bands. Summed over the polar modes, α is 30.48, and with a mean phonon of 31 meV the length √(ħ/2mω) is 2.5 Å. The polaron is bound by 3130 meV, and its mass is 350000. The bands' mixing, which is left out, would make the polaron heavier. By direction and band, the masses run from about 9.2 to 34 or more, so one mass stands for them only roughly. The polaron's binding and mass count as no value, since so strongly coupled a carrier may well trap itself and hop, which a large polaron's model doesn't describe.", "The remaining notes are on the crystal's structure and ground state.", "Learned potentials relaxed some other structures of this formula and put them higher, and DFT didn't calculate them, so one may still be lower."]}, "run_times": {"this_property": ["r²SCAN DFPT Γ-point phonons, permittivity and Born charges with their ground state (9 atoms, 60 k-points, further k-points of its own for the field's response): 15 s on 16 vCPUs (AMD EPYC).", "r²SCAN single point with band energies, 8 runs (9 atoms, 60 k-points): from 6 s (bands at 12 k-points) to 10 s (bands at 56 k-points) on 4 vCPUs, summing to 62 s.", "Together these used 8.1 vCPU-minutes."]}}